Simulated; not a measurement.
{"property": "formation energy and charge levels of a defect in a 2D semiconductor or insulator", "host": "monolayer SnS₂ (1T)", "formula": "SnS2", "defect": "Zr on a site of Sn", "symbol": "Zr_Sn", "series": ["Atoms on a site of Sn, in monolayer SnS₂, with what is put in changing", "Monolayers with Zr on the site of a cation, with the host changing"], "method": "Plane-wave PAW DFT in our DFT code, on a free-standing monolayer that repeats only in its plane, with no symmetry and no vibrations. r²SCAN+rVV10 made 69 rough relaxations in a cell of 36 sites at one k-point, from different sites, remade bonds, random moves and net spins, and from the lowest neutral shapes among 120 relaxations in a learned potential. The search had no starts from the learned potential PET-MAD. In 3,051 other cases its starts gave a neutral form over 0.1 eV (4% of a typical gap) below the other first starts' in 1.0%, and such a form of another defect in 2.4%. That test covered only neutral states. r²SCAN+rVV10 relaxed the lowest few at each charge in the main cell of 108 sites at Γ, and HSE06, which has no dispersion here, relaxed the lowest few of those, and each charge's shape at the next. r²SCAN+rVV10 also tried HSE06's lowest. rev-vdW-DF2 relaxed only r²SCAN+rVV10's lowest, or failing that HSE06's. Each of these three functionals has its own lattice, which is held. Forces were brought under 0.025 eV/Å. The charges from −2 to +2 were tried. The screened hybrid is a single point on HSE06's structure. It is r²SCAN with a share of exact exchange that follows the sheet's calculated screening, from 13% at short range to 100% at long range. Spin–orbit coupling is only in the values that name it, which are single points with any moment along the normal. Each listed charge's lowest state in the main cell was tested by our DFT code's search for lower electronic states. A charged cell is corrected to a lone defect by our own form of the dielectric-slab correction (after Komsa and others, Phys. Rev. X 4, 031044), with r²SCAN+rVV10's static polarisabilities and the far atoms' potentials.", "lab_check_and_known_error": "This kind missed its lab check for levels, sites and ionisation energies, and passed it for the type of doping. The levels were measured by tunnelling in Mo and W dichalcogenides on substrates, while these sheets are free, and are themselves uncertain by 0.1 to 0.35 eV. With spin–orbit shifts added, HSE06's one-electron levels missed 21 measured depths by 0.30 eV on average (14% of the gap, against a mark of 10%), mostly by being shallower, and ordered 87% of clearly different pairs rightly. Its charge transition levels missed 12 by 0.29 eV (15%), the screened hybrid's by 0.27 (14%), and both ordered only 55% rightly. HSE06 had the measured type of doping in 24 of 26 cases, and the site, shape or spin in 10 of 14, some of them measured on thicker crystals, and two hosts' ionisation energies missed by 3% on average. Before doubtful measurements were set aside those were 25 of 29, 10 of 15 and, for three hosts, 6%. No formation energy was checked against a measurement. In r²SCAN+rVV10, and mostly in Mo and W dichalcogenides, a cell about twice as large moved formation energies and levels by 0.02 eV on average (under 1% of the mean energy or gap), though a shallow carrier's can move by 0.2. In that functional VASP repeated 49 formation energies to 0.02 eV on average (0.7% of their mean size), and 99 levels to under 0.01 eV (0.3% of the gap). In 59 cases from across this kind, a search with three times the starts found an HSE06 state that was over 0.1 eV lower (4% of a typical gap) at 10 of 195 charges, by up to 0.85 eV, though at none in a Mo or W dichalcogenide.", "definitions": "A defect counts as named while its guests stay near their sites and no other atom leaves its own by most of a bond. Other defects of the same atoms, such as swaps, weren't searched in full. Charge transition levels are thermodynamic, between the lowest shapes and spins found at each charge, and include the weakly screened energy of charging a sheet in vacuum. Of the band gaps, only the screened hybrid's and G₀W₀'s have that energy too, so a level just beyond another method's edge (a negative depth) can be inside a free sheet's gap. The screened hybrid's depths can be a few tenths of an eV too large, as its gap is mostly wider than G₀W₀'s and lacks spin–orbit coupling. A substrate or a dielectric would narrow the gap, and make donors and acceptors shallower. A carrier spreads over the cell if its mean weight on the outer half of the atoms is over 60% of that on all. A charge that is only such a carrier isn't counted, and a method that doesn't hold a charge has no value for its levels. A defect that is positive at mid-gap acts as a donor, and one that is negative as an acceptor, while a neutral one may still be a deep trap. There two charges are given where a level lies within 0.1 eV, and a neutral defect's spread carrier counts as given up. The screening length is 2π times the in-plane polarisability. One-electron levels are Kohn–Sham eigenvalues above that method's valence band, aligned by the far atoms with no charge correction. They're among the ten bands on either side of the last filled one, less those that spread over the cell. Without spin or spin–orbit coupling each holds two electrons. HSE06's solid reservoirs have r²SCAN+rVV10's cells, which are scaled to its own minimum unless they hold layers, chains or molecules. In a limit that is rich in one of the host's elements, the monolayer sets the other's, and no further compound is considered. A method in which the monolayer is unstable against its elements has no such limits. Heights count from the bent sheet, and nearest atoms are in Å from the defect's middle, with z along the normal. Moments are Hirshfeld's. A small v is a vacancy.", "notes": ["Zr_Sn(0) has its Zr 0.14 Å from the site in r²SCAN+rVV10, from which rev-vdW-DF2 starts, against HSE06's 0.02.", "In HSE06 the level to the charge -2 lies well inside the conduction band, and isn't listed."], "host_values": {"lattice_constants_Å": {"HSE06": [3.66], "r²SCAN+rVV10": [3.655], "rev-vdW-DF2": [3.683]}, "bonds_in_HSE06_Å": {"Sn–S": [2.56]}, "band_gap_eV": {"HSE06": 2.52, "screened hybrid": 3.58, "r²SCAN+rVV10": 1.95, "rev-vdW-DF2": 1.48, "r²SCAN+rVV10 with spin–orbit coupling": 1.96, "G₀W₀ from r²SCAN, on HSE06's structure": 3.38}, "valence_band_from_the_vacuum_eV": {"HSE06": -7.44, "screened hybrid": -8.03, "r²SCAN+rVV10": -7.11, "rev-vdW-DF2": -6.95, "r²SCAN+rVV10 with spin–orbit coupling": -7.11}, "static_screening_length_in_r²SCAN+rVV10_Å": 46.2, "carriers_trapped_by_the_perfect_sheet": {"about": "In the same cells and methods, the sheet with no defect was searched for a pair of holes or of electrons that traps itself, from joined atoms and broken bonds, and in HSE06 for a single carrier, from a few distortions. A positive depth means that they are lower trapped than in the band, and a negative one that the state is metastable. No barrier to trapping was calculated, and none of this was checked against a measurement.", "states": [{"carriers": "two holes", "structure_in_HSE06": "Of the host's atoms, these have drawn together: S–S from 3.66 to 2.11 Å. Of the host's atoms, these have drawn apart: S–Sn from 2.56 to 3.73 Å and S–Sn from 2.56 to 3.74 Å. The sheet bends by 0.2 Å across the cell.", "transition": "(+2/0)", "above_the_valence_band_eV": {"HSE06": 0.08, "screened hybrid": 0.51, "r²SCAN+rVV10": -0.37}}]}, "formation_energy_eV_per_formula_unit": {"HSE06": -1.36, "r²SCAN+rVV10": -1.38, "rev-vdW-DF2": -1.11}}, "formation_energy_when_neutral_eV": {"from hcp Zr and α-Sn": {"HSE06": -3.35, "r²SCAN+rVV10": -3.21, "rev-vdW-DF2": -2.97}, "on the two limits": "They are lower bounds, since a guest's own compounds with the host's elements may form first, which can raise them by several eV.", "Sn-rich, with Zr from hcp Zr": {"HSE06": -3.35, "r²SCAN+rVV10": -3.21, "rev-vdW-DF2": -2.97}, "S-rich, with Zr from hcp Zr": {"HSE06": -4.71, "r²SCAN+rVV10": -4.59, "rev-vdW-DF2": -4.08}}, "charge_with_the_Fermi_level_at_mid_gap": {"HSE06": "0", "screened hybrid": "0", "r²SCAN+rVV10": "0", "rev-vdW-DF2": "0"}, "charges_stable_within_the_gap": {"HSE06": [2, 0], "screened hybrid": [2, 0, -1]}, "charge_transition_levels": [{"transition": "(+2/+1)", "from_the_vacuum_eV": {"HSE06": -6.67, "screened hybrid": -6.88}, "above_the_valence_band_eV": {"HSE06": 0.77, "screened hybrid": 1.14}, "below_the_conduction_band_eV": {"HSE06": 1.75, "screened hybrid": 2.44}, "notes_on_the_results": {"caution": ["In HSE06 the charge +1 is never the lowest (negative U)."]}}, {"transition": "(+1/0)", "from_the_vacuum_eV": {"HSE06": -7.61, "screened hybrid": -7.69}, "above_the_valence_band_eV": {"HSE06": -0.17, "screened hybrid": 0.33}, "below_the_conduction_band_eV": {"HSE06": 2.69, "screened hybrid": 3.25}, "notes_on_the_results": {"caution": ["In HSE06 and the screened hybrid the perfect sheet's own level for trapped holes is deeper than this one or within 0.2 eV of it, so in this step the defect holds them little better, if at all. In HSE06 the charge +1 is never the lowest (negative U)."]}}, {"transition": "(0/-1)", "from_the_vacuum_eV": {"HSE06": -4.9, "screened hybrid": -4.91, "r²SCAN+rVV10": -5.05, "r²SCAN+rVV10 with spin–orbit coupling": -5.05}, "above_the_valence_band_eV": {"HSE06": 2.54, "screened hybrid": 3.12, "r²SCAN+rVV10": 2.06, "r²SCAN+rVV10 with spin–orbit coupling": 2.06}, "below_the_conduction_band_eV": {"HSE06": -0.02, "screened hybrid": 0.47, "r²SCAN+rVV10": -0.11, "r²SCAN+rVV10 with spin–orbit coupling": -0.11}}, {"transition": "(+2/0)", "from_the_vacuum_eV": {"HSE06": -7.14, "screened hybrid": -7.29, "r²SCAN+rVV10": -7.26, "rev-vdW-DF2": -7.13, "r²SCAN+rVV10 with spin–orbit coupling": -7.26}, "above_the_valence_band_eV": {"HSE06": 0.3, "screened hybrid": 0.74, "r²SCAN+rVV10": -0.15, "rev-vdW-DF2": -0.18, "r²SCAN+rVV10 with spin–orbit coupling": -0.15}, "below_the_conduction_band_eV": {"HSE06": 2.22, "screened hybrid": 2.85, "r²SCAN+rVV10": 2.1, "rev-vdW-DF2": 1.66, "r²SCAN+rVV10 with spin–orbit coupling": 2.1}}], "agreement_of_the_methods": "HSE06, r²SCAN+rVV10 and rev-vdW-DF2 agree on the sign of the formation energy from the elements, and span 0.38 eV, or 11% of the largest. HSE06, screened hybrid, r²SCAN+rVV10 and rev-vdW-DF2 agree on its charge at mid-gap. From the vacuum, the 2 functionals' (+2/+1) levels span 0.21 eV, or 8% of HSE06's gap. From the vacuum, the 2 functionals' (+1/0) levels span 0.08 eV, or 3% of HSE06's gap. From the vacuum, the 3 functionals' (0/-1) levels span 0.15 eV, or 6% of HSE06's gap. From the vacuum, the 4 functionals' (+2/0) levels span 0.16 eV, or 6% of HSE06's gap.", "states": [{"charge": 2, "method": "HSE06", "net_spin_μB": 0, "structure": "One Zr lies 0.37 Å along the normal from a site of Sn, with 6 S at 2.47 (×2), 2.56, 2.61 (×2) and 2.64 Å and 2 Sn at 3.70 Å. Of the host's atoms, these have drawn together: S–S from 3.66 to 2.06 Å. Of the host's atoms, these have drawn apart: S–Sn from 2.56 to 3.67 Å and S–Sn from 2.56 to 3.68 Å. The sheet bends by 0.1 Å across the cell.", "Bader_charges_e": ["Zr +2.21"], "one_electron_levels_in_the_gap_eV": {"HSE06": ["2.24: empty, 57% on S, 30% on Sn, 13% on Zr", "2.32: empty, 58% on S, 32% on Sn, 10% on Zr"], "r²SCAN+rVV10 with spin–orbit coupling": ["1.67 (×2): empty", "1.73 (×2): empty"]}, "charge_correction_eV": 2.39, "nearest_atoms": ["Zr 0.00 0.00 -0.48", "S 1.58 -0.28 1.58", "S 0.55 1.51 1.58", "S -1.75 -1.01 1.22", "S 0.11 -2.18 -1.64", "S -1.83 1.18 -1.64", "S 2.00 1.16 -1.59", "Sn -3.68 -0.02 -0.08", "Sn -1.86 -3.17 -0.08", "Sn 3.76 0.15 -0.01", "Sn 2.01 3.18 -0.01", "Sn -2.02 3.33 -0.32", "Sn 1.87 -3.41 -0.33"], "next_states_found": [{"higher_by_eV": {"HSE06": 0.88}, "net_spin_μB": 0, "structure": "One Zr lies 0.56 Å sideways from a site of Sn, with 6 S at 2.40 (×2), 2.56 (×2) and 2.62 (×2) Å and 3 Sn at 3.28 and 3.52 (×2) Å. Of the host's atoms, these have drawn together: S–S from 3.59 to 2.16 Å. The sheet bends by 0.2 Å across the cell."}]}, {"charge": 1, "method": "HSE06", "net_spin_μB": 1, "structure": "One Zr lies 0.31 Å sideways from a site of Sn, with 6 S at 2.46 (×2), 2.59 (×2) and 2.63 (×2) Å and 3 Sn at 3.43 and 3.57 (×2) Å. Around a taken site of Sn, S–S has closed from 3.59 to 3.11 Å.", "largest_moments_μB": ["S 0.43", "S 0.43"], "Bader_charges_e": ["Zr +2.23"], "one_electron_levels_in_the_gap_eV": {"HSE06": ["2.30 (×2): up, empty, 57% on S, 30% on Sn, 12% on Zr", "0.99: down, empty, 93% on S", "2.31 (×2): down, empty, 58% on S, 30% on Sn, 12% on Zr"]}, "charge_correction_eV": 0.6, "nearest_atoms": ["Zr 0.00 0.00 -0.01", "S 0.26 2.30 1.25", "S 1.87 1.38 -1.25", "S 0.17 -1.95 -1.50", "S -1.76 -0.83 1.50", "S 1.95 -0.82 1.51", "S -1.69 1.28 -1.51", "Sn -1.72 -2.97 0.00", "Sn -3.56 0.28 -0.08", "Sn 2.02 -2.94 0.08", "Sn -1.67 3.44 -0.16", "Sn 3.82 0.27 0.16", "Sn 2.09 3.61 0.01"], "next_states_found": [{"higher_by_eV": {"HSE06": 0.43}, "net_spin_μB": 1, "structure": "One Zr lies 0.32 Å along the normal and 0.05 Å sideways from a site of Sn, with 6 S at 2.49 (×2), 2.57, 2.59 and 2.61 (×2) Å and 2 Sn at 3.67 Å. Of the host's atoms, these have drawn together: S–S from 3.66 to 2.07 Å. Of the host's atoms, these have drawn apart: S–Sn from 2.56 to 3.68 Å (×2). The sheet bends by 0.2 Å across the cell."}]}, {"charge": 0, "method": "HSE06", "net_spin_μB": 0, "structure": "One Zr lies on a site of Sn, with 6 S at 2.58 Å and 6 Sn at 3.66 Å.", "Bader_charges_e": ["Zr +2.30"], "one_electron_levels_in_the_gap_eV": {"HSE06": ["2.34 (×2): empty, 57% on S, 30% on Sn, 13% on Zr"], "r²SCAN+rVV10 with spin–orbit coupling": ["1.78 (×4): empty"]}, "nearest_atoms": ["Zr 0.00 0.00 0.03", "S 1.84 1.06 -1.45", "S 0.00 -2.13 -1.45", "S -1.84 1.06 -1.46", "S 0.00 2.14 1.47", "S -1.85 -1.07 1.47", "S 1.85 -1.07 1.47", "Sn -1.83 3.17 0.00", "Sn 1.83 -3.17 0.00", "Sn 3.66 0.00 0.01", "Sn 1.83 3.17 0.00", "Sn -1.83 -3.17 0.00", "Sn -3.66 0.00 0.00"]}, {"charge": -1, "method": "HSE06", "net_spin_μB": 1, "structure": "One Zr lies on a site of Sn, with 6 S at 2.58 (×2) and 2.59 (×4) Å and 6 Sn at 3.63 (×2), 3.66 (×3) and 3.67 Å.", "largest_moments_μB": ["Zr 0.24", "Sn 0.06", "Sn 0.06"], "Bader_charges_e": ["Zr +2.20"], "one_electron_levels_in_the_gap_eV": {"HSE06": ["2.11: up, filled, 53% on S, 28% on Sn, 20% on Zr"], "r²SCAN+rVV10 with spin–orbit coupling": ["1.74: filled"]}, "charge_correction_eV": 0.59, "nearest_atoms": ["Zr 0.00 0.00 -0.01", "S 1.85 1.07 -1.44", "S -1.85 -1.06 1.43", "S 1.84 -1.06 1.46", "S -1.85 1.08 -1.47", "S 0.00 -2.13 -1.48", "S 0.00 2.14 1.48", "Sn 1.82 -3.14 -0.01", "Sn -1.82 3.15 0.01", "Sn -1.84 -3.15 -0.03", "Sn 1.84 3.16 0.03", "Sn 3.66 0.02 0.02", "Sn -3.67 0.00 -0.02"]}], "run_times": ["r²SCAN+rVV10 single point in our DFT code (36 atoms): 12 s on 4 vCPUs (AMD EPYC).", "r²SCAN+rVV10 rough relaxations of the search, up to eight in turn, in our DFT code, 17 runs (36 atoms): 29 to 523 s each on 4 vCPUs (AMD EPYC 9755).", "relaxations with a learned potential, and not DFT (36 atoms): 2 s on one shared H100.", "r²SCAN+rVV10 single point in our DFT code, 5 runs (108 atoms): 27 to 112 s each on 16 vCPUs (AMD EPYC, AMD EPYC 9755).", "r²SCAN+rVV10 relaxation in our DFT code, 10 runs (108 atoms): 135 to 352 s each on 16 vCPUs (AMD EPYC 9755, Intel Xeon 6975P-C, Intel Xeon Platinum 8488C).", "HSE06 single point in our DFT code (108 atoms): 14 s on one H100.", "HSE06 relaxation in our DFT code, 9 runs (108 atoms): 12 to 32 s each on one H100.", "HSE06 search for a lower electronic state in our DFT code, 5 runs (108 atoms): 27 to 46 s each on one H100.", "r²SCAN+rVV10 search for a lower electronic state in our DFT code, 3 runs (108 atoms): 234 to 315 s each on 16 vCPUs (AMD EPYC 9755).", "screened hybrid single point in our DFT code (108 atoms): 26 s on one H200.", "screened hybrid single point with a search for a lower electronic state in our DFT code, 5 runs (108 atoms): 32 to 116 s each on one H100.", "rev-vdW-DF2 single point in our DFT code (108 atoms): 23 s on 16 vCPUs (AMD EPYC).", "rev-vdW-DF2 relaxation with a search for a lower electronic state in our DFT code, 5 runs (108 atoms): 97 to 385 s each on 16 vCPUs (AMD EPYC 9755, Intel Xeon 6975P-C).", "r²SCAN+rVV10 spin–orbit single point in our DFT code (108 atoms): 13 s on one H200.", "r²SCAN+rVV10 spin–orbit single point with a search for a lower electronic state in our DFT code, 3 runs (108 atoms): 14 to 29 s each on one H100."]}